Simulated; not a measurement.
{"formula": "Ba2CaAl2Sb4", "space_group": "C2/m", "property": "effective masses", "method": {"name": "r²SCAN+rVV10 without spin–orbit coupling or phonons, as the bare bands' conductivity masses, averaged over each edge's carriers at 300 K", "program": "The DFT code and BoltzTraP2 26.3.1"}, "notes": ["A carrier's mass is the harmonic mean over directions.", "The distance to the next band is the least at one k-point, among the states within 0.1 eV of the edge.", "Spin–orbit coupling on its heavy atoms can change the masses markedly.", "Coordinates of k are in the reciprocal axes of the conventional cell."], "caution": "Some of these results are doubtful; see the notes after them.", "structure": {"cell": {"a": 16.791, "b": 4.419, "c": 8.254, "beta": 109.37}, "sites": [["Ba", "4i", 0.1247, 0, 0.5513], ["Ca", "2a", 0, 0, 0], ["Al", "4i", 0.3312, 0, 0.0232], ["Sb", "4i", 0.2098, 0, 0.189], ["Sb", "4i", 0.4807, 0, 0.2566]], "relaxed_in": "r²SCAN+rVV10", "starting_structure": "a calculated one from the Alexandria database"}, "values": {"electron_mass_mₑ": 0.28, "electron_masses_by_direction_mₑ": {"along b": 0.11, "at 2° from c": 0.82, "at 2° from the normal to the bc plane": 1.7}, "electron_density_of_states_mass_mₑ": 0.5, "effective_density_of_conduction_states_at_300_K_per_cm3": 8.7e+18, "conduction_bottom_at": "zone-boundary point k = (1, 0, 0)", "distance_to_the_next_conduction_band_eV": 0.49, "hole_mass_mₑ": 0.56, "hole_masses_by_direction_mₑ": {"at 2° from c": 0.24, "along b": 1.4, "at 2° from the normal to the bc plane": 1.9}, "hole_density_of_states_mass_mₑ": 1.3, "effective_density_of_valence_states_at_300_K_per_cm3": 3.8e+19, "valence_top_at": "near k = (1, 0.12, 0)", "distance_to_the_next_valence_band_eV": 0.32}, "ground_state": {"method": "r²SCAN+rVV10", "program": "dft", "energy_above_hull_meV_per_atom": 3, "magnetic_order": "none"}, "notes_on_the_results": {"notes": ["The gap of these bands, 0.14 eV, is well under HSE06's with spin–orbit coupling, 0.32, so a light band's mass is probably too light.", "The remaining notes are on the crystal's structure and ground state.", "In r²SCAN+rVV10, a gap as narrow as this crystal's is often half the real one, or less."], "on_the_method": {"known_error": "These bands' gap is far from HSE06's, which our tests don't cover, and a light band's mass can then be off by a factor of two or more."}}, "run_times": {"this_property": ["r²SCAN+rVV10 single point with band energies, 5 runs (9 atoms, 80 k-points): from 10 s (bands at 58 k-points) to 23 s (bands at 320 k-points) on 16 vCPUs (AMD EPYC), summing to 76 s.", "r²SCAN+rVV10 single point with band energies (9 atoms, 80 k-points, bands at 10 k-points): 9 s on 4 vCPUs (AMD EPYC).", "BoltzTraP2, band interpolation and Boltzmann transport (9 atoms, 3 bands, 571 irreducible k-points): 24 s on 4 vCPUs (AMD EPYC).", "Together these used 22 vCPU-minutes."]}}